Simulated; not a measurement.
{"formula": "Ca2BrClF2", "space_group": "P4mm", "property": "Bader charges", "method": {"name": "r²SCAN+rVV10, with Bader's analysis of the density", "program": "our DFT code", "known_error": "In our tests on over 100 crystals, our DFT code's and VASP's mean charges of an element differed by 0.01 e in the median, and by about 0.3 e at most, in perchlorates, where our DFT code's match a calculation with all the electrons."}, "notes": ["A Bader charge is not an oxidation state: in a salt it's usually smaller, and in an alloy it also counts how the atoms share the space.", "Our own script averages the atoms' charges, and gives any maximum of the density on a bond between two like atoms of a non-metal or metalloid to those atoms.", "The remaining notes are on the crystal's structure and ground state.", "The gap of a halide in r²SCAN+rVV10 is typically 25 to 35% too narrow, by our tests."], "caution": "The crystal's structure or ground state is in some doubt; see the notes after the results.", "structure": {"cell": {"a": 3.849, "c": 7.374}, "sites": [["Ca", "1a", 0, 0, 0], ["Ca", "1b", 0.5, 0.5, 0.3581], ["Br", "1a", 0, 0, 0.5437], ["Cl", "1b", 0.5, 0.5, 0.8558], ["F", "2c", 0.5, 0, 0.1845]], "relaxed_in": "r²SCAN+rVV10", "starting_structure": "a calculated one, made by putting other elements into a structure from the Materials Project or the Crystallography Open Database and relaxing it with the learned potential PET-OMat"}, "values": {"mean_charges_e": {"Ca": 1.65, "Br": -0.78, "Cl": -0.82, "F": -0.85}, "mean_basin_volumes_Å3": {"Ca": 12.2, "Br": 32.4, "Cl": 27.8, "F": 12.4}}, "ground_state": {"method": "r²SCAN+rVV10", "program": "our DFT code", "energy_above_hull_meV_per_atom": 6, "magnetic_order": "none"}, "notes_on_the_results": {"notes": ["The remaining notes are on the crystal's structure and ground state.", "The crystal's strongest bonds, judged by their lengths, formed layers before its relaxation, and now form a three-dimensional network."]}, "run_times": {"this_property": ["Our DFT code, r²SCAN+rVV10 single point with Bader charges (6 atoms, 384 k-points): 15 s on 4 vCPUs (Intel Xeon)."]}}